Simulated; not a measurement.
{"formula": "YFeGe2O7", "space_group": "C2/m", "property": "band gap and magnetic moments under pressure", "method": {"name": "r²SCAN+U (U = 2.5 eV on Fe), from cells of slightly less and more volume with the shape and atoms relaxed, at 0 K", "program": "dft", "known_error": "In our tests of r²SCAN on nine mostly stiff crystals without moments, the gap's dE/d ln V was on average 1.0 eV from the measured one and its dE/dP 7 meV per GPa, though a soft crystal's error per GPa can be many times that, and those tests say nothing of a magnet's slopes."}, "notes": ["The remaining notes are on the crystal's structure and ground state.", "In our tests on oxides, the gap in r²SCAN with a U missed measured ones by 0.5 eV on average, and was about as often too wide as too narrow.", "r²SCAN+U can choose the wrong magnetic order, or give one to a crystal that really has none."], "caution": "Some of these results are doubtful; see the notes after them.", "structure": {"cell": {"a": 10.771, "b": 8.51, "c": 6.712, "beta": 117.62}, "sites": [["Y", "4g", 0, 0.2113, 0], ["Fe", "4h", 0, 0.3034, 0.5], ["Ge", "4i", 0.2208, 0, 0.5158], ["Ge", "4i", 0.3004, 0, 0.0705], ["O", "4i", 0.1302, 0, 0.0296], ["O", "4i", 0.3163, 0, 0.814], ["O", "4i", 0.3674, 0, 0.4641], ["O", "8j", 0.1121, 0.3218, 0.8298], ["O", "8j", 0.1123, 0.1651, 0.4034]], "relaxed_in": "r²SCAN+U (U = 2.5 eV on Fe)", "starting_structure": "a calculated one from the Materials Project"}, "values": {"gap_slope_with_pressure_meV_per_GPa": -3.3, "gap_slope_with_log_volume_eV": 0.35, "least_direct_gap_slope_with_log_volume_eV": 0.14, "log_moment_slope_with_log_volume": 0.04, "hydrostatic_bulk_modulus_GPa": 106}, "ground_state": {"method": "r²SCAN+U", "program": "dft", "energy_above_hull_meV_per_atom": 24, "band_gap_eV": 3.06, "magnetic_order": "antiferromagnetic"}, "notes_on_the_results": {"notes": ["With 2% less and more volume (steps of 0.02 in ln V), and the shape and atoms relaxed, in the same magnetic order, the pressure changes by +2.18 and −2.06 GPa, which is a bulk modulus of 106 GPa. Each 1% of volume changes a by 0.06%, b by 0.65% and c by 0.08%, and the angles too.", "The r²SCAN+U gap changes by −11 meV when squeezed and by +3 meV when stretched, so dE/d ln V is 0.35 eV and dE/dP is −3.3 meV per GPa. The two sides differ, so that slope is rough.", "The least direct gap changes by −6 meV when squeezed and by −1 meV when stretched, so its dE/d ln V is 0.14 eV and its dE/dP is −1.3 meV per GPa. The two sides differ, so that slope is rough.", "The integral of the spin density's size, which is 0.44 μB per atom, changes by −0.08% when squeezed and by +0.08% when stretched, so d ln m/d ln V is 0.04.", "A slope of under 1 eV in the volume is within the method's error, so even its sign is unsure."]}, "run_times": {"this_property": ["r²SCAN+U relaxation in a fixed cell, 7 runs (44 atoms, 75 k-points, spin-polarised): from 2.1 min (4 steps) to 3.6 min (5 steps) on 16 vCPUs (Intel Xeon), summing to 19 min.", "r²SCAN+U single point with band energies, 3 runs (44 atoms, 75 k-points, bands at 52 k-points, spin-polarised): 66 s to 1.7 min each on 16 vCPUs (Intel Xeon), summing to 4.1 min.", "Together these used 6.0 vCPU-hours."]}}